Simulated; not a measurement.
{"formula": "Ba3Sb2S7", "space_group": "C2/c", "property": "band gap", "method": {"name": "HSE06, without phonons or spin–orbit coupling, but for the values that name the coupling", "program": "dft", "known_error": "In our tests on 150 semiconductors to which it gave 1 to 4 eV, HSE06 missed the measured gap by 0.3 eV on average, and was up to about 1 eV too narrow in ionic ones."}, "notes": ["HSE06's band edges were sought on its k-mesh, at points where the ground state's bands lie at or near their edges, and where its own levels pointed to a narrower gap. So a place that symmetry doesn't fix is usually taken from those bands, and is only rough.", "The change that spin–orbit coupling makes to the gap is from HSE06 made self-consistent with it.", "Coordinates of k are in the reciprocal axes of the conventional cell."], "structure": {"cell": {"a": 18.337, "b": 12.249, "c": 13.159, "beta": 110.14}, "sites": [["Ba", "8f", 0.0982, 0.0038, 0.1727], ["Ba", "8f", 0.1061, 0.4988, 0.1766], ["Ba", "8f", 0.131, 0.2551, 0.4428], ["Sb", "8f", 0.0836, 0.2769, 0.9079], ["Sb", "8f", 0.2304, 0.0283, 0.9897], ["S", "8f", 0.0523, 0.251, 0.6278], ["S", "8f", 0.0542, 0.2539, 0.1804], ["S", "8f", 0.0791, 0.4796, 0.9122], ["S", "8f", 0.0856, 0.0083, 0.9153], ["S", "8f", 0.1418, 0.2517, 0.1137], ["S", "8f", 0.2458, 0.1013, 0.6349], ["S", "8f", 0.2476, 0.1033, 0.362]], "relaxed_in": "r²SCAN+rVV10", "starting_structure": "a calculated one from the Materials Project"}, "values": {"band_gap_eV": 2.77, "gap_type": "indirect", "valence_top_at": "near k = (0.33, 0.33, 0)", "conduction_bottom_at": "near k = (0.5, 0, 0.28)", "least_direct_gap_eV": 2.84, "least_direct_gap_at": "near k = (0.4, 0.08, 0.29)", "band_gap_with_spin_orbit_eV": 2.76, "least_direct_gap_with_spin_orbit_eV": 2.83}, "ground_state": {"method": "r²SCAN+rVV10", "program": "dft", "energy_above_hull_meV_per_atom": 0, "band_gap_eV": 2.15, "band_gap_with_spin_orbit_eV": 2.14, "magnetic_order": "none"}, "notes_on_the_results": {"notes": ["At their nearest, the two edges' k-points lie 0.24 Å⁻¹ apart."]}, "run_times": {"this_property": ["HSE06 single point with band energies, 2 runs (48 atoms, 4 k-points): 47 s (bands at 3 k-points) and 86 s (bands at 6 k-points) on 32 vCPUs (AMD EPYC).", "HSE06+SOC single point with band energies (48 atoms, 4 k-points, bands at 3 k-points): 8.5 min on 32 vCPUs (AMD EPYC).", "Together these used 5.7 vCPU-hours."]}}